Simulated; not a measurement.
{"formula": "CaPt2AuO6", "space_group": "Cmmm", "property": "Bader charges", "method": {"name": "r²SCAN, with Bader's analysis of the density", "program": "our DFT code", "known_error": "In our tests on over 100 crystals, our DFT code's and VASP's mean charges of an element differed by 0.01 e in the median, and by about 0.3 e at most, in perchlorates, where our DFT code's match a calculation with all the electrons."}, "notes": ["Sites are numbered by element in the order of the structure's list, and are given only where an element's atoms differ by 0.05 e or more.", "A Bader charge is not an oxidation state: in a salt it's usually smaller, and in an alloy it also counts how the atoms share the space.", "Our own script averages the atoms' charges, and gives any maximum of the density on a bond between two like atoms of a non-metal or metalloid to those atoms.", "Electrons between the atoms, as in an electride, count as an atom's unless the density has a maximum there.", "The values leave out spin–orbit coupling."], "structure": {"cell": {"a": 7.213, "b": 10.245, "c": 3.334}, "sites": [["Ca", "2a", 0, 0, 0], ["Pt", "4f", 0.25, 0.25, 0.5], ["Au", "2b", 0.5, 0, 0], ["O", "4j", 0, 0.1605, 0.5], ["O", "8p", 0.2056, 0.3661, 0]], "relaxed_in": "r²SCAN", "starting_structure": "a calculated one, made by putting other elements into a structure from the Materials Project or the Crystallography Open Database and relaxing it with the learned potential PET-OMat"}, "values": {"mean_charges_e": {"Ca": 1.61, "Pt": 1.5, "Au": 1.07, "O": -0.95}, "charges_of_unlike_sites_e": {"O1": -1.05, "O2": -0.9}, "mean_basin_volumes_Å3": {"Ca": 11.3, "Pt": 13.9, "Au": 17.9, "O": 11.0}}, "ground_state": {"method": "r²SCAN", "program": "our DFT code", "energy_above_hull_meV_per_atom": 58, "magnetic_order": "none"}, "run_times": {"this_property": ["Our DFT code, r²SCAN single point with Bader charges (10 atoms, 768 k-points): 29 s on 4 vCPUs (AMD EPYC)."]}}